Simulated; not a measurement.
{"series": "SiCl2* → SiCl* + Cl* on Rh(111)", "what_changes": "the layer that covers the face", "about": "These values are gathered from the members' own records, and the series may have further members that aren't given here. A pair of members is compared in the methods that have both. The methods disagree on it if two put it in opposite orders, each by more than any stated margin, and it's otherwise too close to tell if one is within that margin. Signs are counted likewise. A percentage is null where the mean size is within the margin. Agreement between methods doesn't show that they're right.", "quantities": [{"quantity": "the top above the free molecule, in eV", "methods_and_checks": ["Plane-wave PAW DFT. rev-vdW-DF2 made the structures and vibrations, from starts that learned potentials proposed, and r²SCAN+rVV10, optB88-vdW and RPBE are single points on those structures. optB88-vdW is close kin to rev-vdW-DF2, so their agreement shows little. RPBE has no dispersion, so it binds large fragments too weakly, to the slab and to each other. A star marks what is adsorbed. Energies are electronic, with no zero-point energy unless they say so. PET-MAD ran with D3 dispersion. A covered cell keeps its whole layer, and no barrier to getting through that is counted. Against 15 barriers of small molecules on Ru, Rh, Ir and NiAl, derived from measurements (three are those of functionals that match molecular beams, one of them RPBE), the mean absolute error was 0.41 eV (46% of the mean size) in rev-vdW-DF2, 0.50 (55%) in r²SCAN+rVV10, 0.35 (39%) in optB88-vdW and 0.16 (18%) in RPBE. On average rev-vdW-DF2 put the 7 from the gas 0.56 eV (77%) too low, the 5 splittings on the surface 0.29 eV (31%) too low and the 3 recombinations 0.28 eV (22%) too high. In rev-vdW-DF2, 29 differences between them of over 0.2 eV (0.87 on average) were 58% off, and 86% had the right sign. So rev-vdW-DF2 missed our pass mark (0.2 eV and 25%, with differences under 50% off and 85% right in sign). RPBE met it. Trends between faces are barely tested. No measured case had a halogen, a precursor or a large ligand, or was on Mo or a silicide. That check is of clean faces. Among spectators only two values were checked, water's binding among O on Ru and CO's barrier to burning among O on Rh (with 0.44 of a layer, against the measured 0.5), and the mean absolute error was 0.18 eV (20% of the mean size) in rev-vdW-DF2, 0.33 (37%) in r²SCAN+rVV10, 0.18 (21%) in optB88-vdW and 0.27 (30%) in RPBE. These are too few for a pass."], "members": [{"member": "none", "rev-vdW-DF2": -3.3, "r²SCAN+rVV10": -3.87, "optB88-vdW": -3.23, "RPBE": -2.37}, {"member": "CO*, 8 in the cell, or 7.9 a nm²", "note": "Its own record lists doubts.", "rev-vdW-DF2": -2.44, "r²SCAN+rVV10": -3.1, "optB88-vdW": -2.42, "RPBE": -0.89}, {"member": "Si*, 16 in the cell, or 15.9 a nm²", "rev-vdW-DF2": -1.38, "r²SCAN+rVV10": -1.88, "optB88-vdW": -1.29, "RPBE": -0.66}], "agreement": {"margin": 0.05, "all methods but RPBE": {"on_each_member's_sign": {"agree": 3, "disagree": 0}, "on_each_pair's_order": {"agree": 3, "disagree": 0}}, "all methods": {"on_each_member's_sign": {"agree": 3, "disagree": 0}, "on_each_pair's_order": {"agree": 3, "disagree": 0}}, "r²SCAN+rVV10 against rev-vdW-DF2": {"on_each_member's_sign": {"agree": 3, "disagree": 0}, "on_each_pair's_order": {"agree": 3, "disagree": 0}, "mean_difference": -0.577, "mean_absolute_difference_as_percent_of_the_mean_size": 24.3, "mean_absolute_difference_in_changes_between_members_as_percent_of_their_mean_size": 8.3}, "optB88-vdW against rev-vdW-DF2": {"on_each_member's_sign": {"agree": 3, "disagree": 0}, "on_each_pair's_order": {"agree": 3, "disagree": 0}, "mean_difference": 0.06, "mean_absolute_difference_as_percent_of_the_mean_size": 2.5, "mean_absolute_difference_in_changes_between_members_as_percent_of_their_mean_size": 3.6}, "RPBE against rev-vdW-DF2": {"on_each_member's_sign": {"agree": 3, "disagree": 0}, "on_each_pair's_order": {"agree": 3, "disagree": 0}, "mean_difference": 1.07, "mean_absolute_difference_as_percent_of_the_mean_size": 44.9, "mean_absolute_difference_in_changes_between_members_as_percent_of_their_mean_size": 43.2}}}]}